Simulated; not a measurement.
{"formula": "BaZrO3", "space_group": "Pm-3m", "property": "core-level shift in X-ray photoemission", "of": {"line": "Zr 3d", "reference": "zirconium, in space group 194"}, "method": {"name": "r²SCAN without spin–orbit coupling, with a core electron taken out of one atom in a supercell of 40 atoms, and the valence electrons relaxed (ΔSCF). Our own script subtracts the reference crystal's result", "program": "VASP 6.6.1, with our DFT code and pydefect 0.10.1 for a charged supercell's images", "known_error": "In our tests on 16 lines of oxides with a gap, 11 shifts were 0.4 to 1.5 eV above the measured ones, by 1.1 on average, and the others, which were Ti's and those of the narrow-gap Bi₂O₂Se, were up to 0.8 below them."}, "notes": ["The hole leaves the supercell charged. The screening part includes a correction of +0.54 eV for its periodic images, with the electrons' permittivity of 4.5 that our DFT code gives in r²SCAN.", "Counted from the valence band's top, as the known error's measurements of such crystals are too, a shift tells as much of that top as of the atom's charge. Counted from the Fermi level, as most spectra are, the line would lie higher by up to that top's real distance from the conduction band. The top is r²SCAN's, whose error differs between kinds of state, so a small shift between two crystals with unlike tops may be the functional's.", "A positive shift is a higher binding energy than the reference's. The initial-state part is from the level's depth in the ground state, and the screening part is positive where the hole is screened less well than in the reference. Satellites, vibrations and surfaces are left out.", "The level's depth is from the crystal's own cell, and the screening part from two runs of the supercell with the same settings, with the hole and without. There the hole's atom is a species of its own, and the others may have softer PAW files.", "The reference was calculated at its measured structure.", "The remaining notes are on the crystal's structure and ground state.", "The gap in r²SCAN is typically 20 to 30% too narrow, by our tests."], "structure": {"cell": {"a": 4.205}, "sites": [["Ba", "1a", 0, 0, 0], ["Zr", "1b", 0.5, 0.5, 0.5], ["O", "3c", 0, 0.5, 0.5]], "relaxed_in": "r²SCAN", "starting_structure": "a measured one from the Crystallography Open Database"}, "values": {"binding_energy_from_the_valence_band_top_eV": 179.17, "binding_energy_shift_eV": 0.37, "initial_state_part_eV": -1.86, "screening_part_eV": 2.23, "counted_from": "the valence band's top", "reference_counted_from": "the Fermi level"}, "ground_state": {"method": "r²SCAN", "program": "our DFT code", "energy_above_hull_meV_per_atom": 0, "magnetic_order": "none"}, "run_times": {"this_property": ["Our DFT code, r²SCAN DFPT permittivity and Born charges with their ground state (5 atoms, 128 k-points, 128-point k-mesh for the density and further k-points of its own for the field's response): 9 s on 4 vCPUs (Intel Xeon).", "pydefect, image-charge correction: 2 s on 4 vCPUs (AMD EPYC).", "Its runs, timed or not, include those on its reference."]}}